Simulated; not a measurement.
{"formula": "MnCr2S4", "space_group": "Fd-3m", "property": "relaxed structure and ground state", "method": {"name": "LAK", "program": "VASP 6.6.1", "in_general": "The crystal is relaxed with density functional theory in VASP, a plane-wave PAW code, using LAK, a meta-GGA functional, with spin. DFT starts from a learned potential's guess (PET-MAD or PET-OMat) where that lies near the starting structure, and from the starting structure too where the guess goes far. A few collinear magnetic orders are tried wherever a moment survives, and the relaxation keeps the starting symmetry unless such an order lowers it. All this is at 0 K, for perfectly ordered crystals, without zero-point energy, spin–orbit coupling, a Hubbard U or long-range dispersion forces. VASP gives the energies, forces and stresses, and our own optimiser moves the atoms and the cell, with the stress corrected for the finite cutoff."}, "structure": {"origin_choice": 2, "cell": {"a": 10.24}, "sites": [["Mn", "8a", 0.125, 0.125, 0.125], ["Cr", "16d", 0.5, 0.5, 0.5], ["S", "32e", 0.2614, 0.2614, 0.2614]], "relaxed_in": "LAK", "starting_structure": "a measured one from the Crystallography Open Database", "before_relaxation": {"space_group": "Fd-3m", "origin_choice": 2, "cell": {"a": 10.11}, "sites": [["Mn", "8a", 0.125, 0.125, 0.125], ["Cr", "16d", 0.5, 0.5, 0.5], ["S", "32e", 0.2613, 0.2613, 0.2613]]}}, "values": {"volume_Å3_per_atom": 19.18, "density_g_per_cm3": 3.55, "formation_energy_eV_per_atom": -1.169, "band_gap_eV": 1.7, "least_direct_gap_eV": 1.85, "magnetic_order": "ferrimagnetic", "net_spin_moment_μB_per_formula_unit": 6.0, "largest_atomic_spin_moment_μB": 4.24}, "measured": ["Measured at an unlisted temperature: a = 10.110 Å (Raccah et al., Journal of Applied Physics, 1966; COD 9012044). The relaxed volume is 3.9% larger. In the measured cell, the relaxed fractional coordinates put every atom within 0.01 Å of its measured place."], "notes_on_the_results": {"notes": ["Relaxed MnCr₂S₄: space group Fd-3m, 14 atoms in the primitive cell, 19.18 Å³ per atom, 3.55 g/cm³", "Neighbours: Mn has 4 S at 2.42 Å [MnS₄ tetrahedron]. Cr has 6 S at 2.45 Å [CrS₆ octahedron, angles 84 to 96°]. S has 1 Mn at 2.42 Å and 3 Cr at 2.45 Å. The shortest Cr–Cr distance is 3.62 Å.", "Formation energy: −1.169 eV per atom, from antiferromagnetic δ-Mn (space group Im-3m, not its usual form), antiferromagnetic bcc Cr (space group Im-3m) and orthorhombic S₈ (space group Fddd).", "Magnetism: undecided, since the lowest states are too close to rank with confidence. One has a net moment of 11.0 μB per formula unit, and the results here are for another, which is ferrimagnetic, with a net moment of 6.00 μB per formula unit (μ₀M = 0.521 T). Spins are parallel out to 3.62 Å, and opposed in half of the Cr–Mn pairs at 4.25 Å and in all of the Mn–Mn pairs at 4.43 Å. The moments within atomic spheres, whose radii are about 0.4 of each atom's shortest bond and so grow with it, are Mn ±4.24, Cr 2.83, S −0.07 μB.", "This is the lowest state found from nine collinear starts. On the structure relaxed from parallel spins, rougher runs with fewer k-points give the states these energies in meV per Mn or Cr atom, by the share of pairs that are opposed: parallel, 0; this order (none of Cr–Cr at 3.63 Å, half of Cr–Mn at 4.25 Å and all of Mn–Mn at 4.44 Å), +0.5; Cr opposed to Mn (none of Cr–Cr at 3.63 Å, all of Cr–Mn at 4.25 Å and none of Mn–Mn at 4.44 Å), +7.7. With each relaxed and with the full k-points, this state lies 0.3 meV per Mn or Cr atom below parallel spins. The gap depends on the order: in LAK and on the same k-points, the other state, with a net moment of 11.0 μB per formula unit, has a gap that is 0.23 eV narrower. The list leaves out further states, from +13.7 up.", "Band gap (LAK): 1.70 eV, from the top of the valence bands at Γ in the minority spin to the bottom of the conduction bands at X in the other. The least direct gap within one spin is 1.85 eV, at X."]}, "run_times": {"this_calculation": ["VASP, LAK single point, 12 runs (spin-polarised): from 2.6 min (14 atoms, 16 k-points, light settings) to 14 min (28 atoms, 8 k-points, light settings) on 4 vCPUs (AMD EPYC), summing to 60 min.", "The learned potential PET-OMat, finite-difference Hessian to precondition DFT's relaxation, 2 runs (14 atoms): 8 to 9 s each on 4 vCPUs (Intel Xeon).", "VASP, LAK relaxation, 2 runs (14 atoms, spin-polarised, 4 steps): 7.9 min (16 k-points) and 8.4 min (3×3×3 k-mesh) on 16 vCPUs (AMD EPYC).", "VASP, LAK single point with band energies (14 atoms, 4×4×4 k-mesh, bands at 25 k-points, spin-polarised): 9.4 min on 16 vCPUs (AMD EPYC).", "Together these used 11 vCPU-hours."]}}